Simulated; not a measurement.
{"formula": "ScMg4Pd5", "space_group": "P4/mmm", "property": "electric field gradients and quadrupole couplings", "method": {"name": "r²SCAN", "program": "our DFT code", "known_error": "In our tests on 74 crystals, 83 quadrupole couplings of various elements lay typically 10% from the measured ones, and within 25% four times in five, though small ones can be far off."}, "notes": ["The gradients are for atoms at rest. Vzz is the tensor's principal value of largest size. A coupling is the size of eQVzz/h, for the isotope's tabulated quadrupole moment Q (Stone, IAEA, INDC(NDS)-0833, 2021). A site's number counts its element's sites in the structure's order."], "caution": "Some of these results are doubtful; see the notes after them.", "structure": {"cell": {"a": 3.253, "c": 15.299}, "sites": [["Sc", "1a", 0, 0, 0], ["Mg", "2g", 0, 0, 0.2056], ["Mg", "2g", 0, 0, 0.4015], ["Pd", "1d", 0.5, 0.5, 0.5], ["Pd", "2h", 0.5, 0.5, 0.1029], ["Pd", "2h", 0.5, 0.5, 0.302]], "relaxed_in": "r²SCAN", "starting_structure": "a calculated one from the Alexandria database"}, "values": {"sites": {"Sc": {"Vzz_1e21_V_per_m2": 1.22, "asymmetry": 0.0, "Vzz_axis": "along c", "isotope": "45Sc", "quadrupole_coupling_size_MHz": 6.48, "highest_NQR_line_MHz": 1.39}, "Mg1": {"Vzz_1e21_V_per_m2": 0.33, "asymmetry": 0.0, "isotope": "25Mg", "quadrupole_coupling_size_MHz": 1.57, "highest_NQR_line_MHz": 0.472}, "Mg2": {"Vzz_1e21_V_per_m2": 0.25, "asymmetry": 0.0, "isotope": "25Mg", "quadrupole_coupling_size_MHz": 1.22, "highest_NQR_line_MHz": 0.366}, "Pd1": {"Vzz_1e21_V_per_m2": -1.61, "asymmetry": 0.0, "isotope": "105Pd", "quadrupole_coupling_size_MHz": 25.7, "highest_NQR_line_MHz": 7.72}, "Pd2": {"Vzz_1e21_V_per_m2": -2.51, "asymmetry": 0.0, "isotope": "105Pd", "quadrupole_coupling_size_MHz": 40.0, "highest_NQR_line_MHz": 12.0}, "Pd3": {"Vzz_1e21_V_per_m2": -1.14, "asymmetry": 0.0, "isotope": "105Pd", "quadrupole_coupling_size_MHz": 18.2, "highest_NQR_line_MHz": 5.45}}}, "ground_state": {"method": "r²SCAN", "program": "our DFT code", "energy_above_hull_meV_per_atom": 5, "magnetic_order": "none"}, "notes_on_the_results": {"notes": ["The gradient at Pd1, Pd2 and Pd3 is what is left of large parts that cancel. In our repeats of gradients over 0.3 × 10²¹ V/m² that passed our other checks, our DFT code's and VASP's sizes differed by over a quarter at 3 of 36 sites of Pd and 12 of 55 of Pt.", "At Mg1, Mg2, Pd1, Pd2 and Pd3, a coarser mesh of k-points may change the gradient by up to a quarter, or by 0.04 × 10²¹ V/m² where it is small."]}, "run_times": {"this_property": ["Our DFT code, r²SCAN single point with electric field gradients (10 atoms, 2,592 k-points): 15 s on 16 vCPUs (AMD EPYC).", "Our DFT code, r²SCAN single point with electric field gradients (10 atoms, 1,176 k-points): 25 s on 4 vCPUs (AMD EPYC).", "Together these used 5.7 vCPU-minutes."]}}